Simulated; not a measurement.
{"formula": "SiS2", "space_group": "P2_1/c", "property": "one free layer's structure and bands, and the energy to peel it off the crystal", "method": {"name": "r²SCAN+rVV10, with HSE06 for the gap that is marked so", "program": "dft", "known_error": "In our tests its exfoliation energies lay within the wide scatter of measurements for three crystals and 35% under the one measurement for a fourth, the gaps of 11 monolayers were on average a fifth narrower than tunnelling spectra give on a substrate (which itself narrows them), and the ionisation energies of three dichalcogenides were within 0.15 eV of the usual values on a substrate, so that with the narrow gaps their affinities came out 0.4 to 0.6 eV too large, while wide-gap BN's ionisation energy was 1.5 eV too small. Those tests were all without HSE06."}, "notes": ["X lies along the layer's a, and Y along its b.", "Here k is in the reciprocal vectors of the layer's cell.", "The layer's values leave out spin–orbit coupling.", "The shortest contact between the crystal's layers is S–S.", "The layer was relaxed with about 14 Å of vacuum between its images, keeping its symmetry, and wasn't tested for distortions or unstable vibrations. Its cell is converged to about 0.3% by its stress, with any steps made between relaxations in fixed cells.", "The space group and the ground state are the bulk crystal's, as are the sizes of the errors in the later notes, though their warnings about the method hold for the layer too.", "The remaining notes are on the crystal's structure and ground state.", "The gap in r²SCAN+rVV10 is typically 20 to 30% too narrow, by our tests."], "caution": "Some of these results are doubtful; see the notes after them.", "values": {"exfoliation_energy_meV_per_Å2": 13.5, "exfoliation_energy_meV_per_atom": 51, "layer_band_gap_eV": 3.74, "layer_gap_is_direct": false, "layer_least_direct_gap_eV": 3.92, "layer_valence_top_at": "a point near k = (0.36, 0.42)", "layer_conduction_bottom_at": "a point 0.9 of the way from Γ to X", "layer_band_gap_hse06_eV": 4.43, "layer_ionisation_energy_eV": 6.81, "layer_electron_affinity_eV": 3.08, "layer_magnetic_order": "none", "layer_thickness_between_outermost_nuclei_Å": 3.13, "layer_strain_when_freed_percent": {"least": -1.3, "greatest": 0.6}, "layer_spacing_in_the_crystal_Å": 6.01, "shortest_contact_between_layers_Å": 3.76}, "structure": {"free_layer": {"layer_group_in_its_standard_setting": "p2_1/b11", "cell": {"a": 5.881, "b": 7.718, "gamma": 90.0}, "columns": ["element", "x", "y", "height_Å"], "atoms": [["Si", 0.0824, 0.3641, -0.757], ["Si", 0.5825, 0.1359, -0.757], ["Si", 0.4176, 0.8641, 0.757], ["Si", 0.9175, 0.6359, 0.757], ["S", 0.4191, 0.3586, -1.566], ["S", 0.9191, 0.1414, -1.566], ["S", 0.4495, 0.8902, -1.358], ["S", 0.9495, 0.6098, -1.358], ["S", 0.0505, 0.3902, 1.358], ["S", 0.5505, 0.1098, 1.358], ["S", 0.0809, 0.8586, 1.566], ["S", 0.5809, 0.6414, 1.566]], "relaxed_in": "r²SCAN+rVV10"}, "bulk_crystal": {"cell": {"a": 6.191, "b": 7.816, "c": 5.843, "beta": 103.74}, "sites": [["Si", "4e", 0.1223, 0.1352, 0.117], ["S", "4e", 0.2287, 0.6064, 0.5114], ["S", "4e", 0.252, 0.1412, 0.4902]], "relaxed_in": "r²SCAN+rVV10", "starting_structure": "a calculated one from the Materials Project"}}, "ground_state": {"method": "r²SCAN+rVV10", "program": "dft", "energy_above_hull_meV_per_atom": 0, "magnetic_order": "none"}, "notes_on_the_results": {"notes": ["Where the edges lie is less sure than the gap, since other valleys may come close.", "In HSE06, by the DFT code, at the same positions and without spin–orbit coupling, the layer's gap is 4.43 eV, indirect by 0.19 eV. The crystal's gap in HSE06 is 4.08 eV."]}, "run_times": {"this_property": ["r²SCAN+rVV10 single point, 9 runs (12 atoms): from 8 s (60 k-points) to 27 s (12 k-points, cell with vacuum) on 4 vCPUs (AMD EPYC), summing to 2.1 min.", "r²SCAN+rVV10 relaxation in a fixed cell, 4 runs (12 atoms, 12 k-points, cell with vacuum, 4 steps): 25 to 51 s each on 16 vCPUs, summing to 2.9 min.", "r²SCAN+rVV10 single point with band energies, 3 runs (12 atoms, 12 k-points, cell with vacuum): from 8 s (bands at 37 k-points) to 25 s (bands at 57 k-points) on 16 vCPUs (AMD EPYC), summing to 41 s.", "HSE06 single point with band energies (12 atoms, 8 k-points, bands at 4 k-points, cell with vacuum): 88 s on 32 vCPUs (Intel Xeon).", "HSE06 single point with band energies (12 atoms, 20 k-points, bands at 5 k-points): 68 s on 16 vCPUs (Intel Xeon).", "Together these used 2.2 vCPU-hours."]}}